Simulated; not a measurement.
{"formula": "Mg8RhIr2", "space_group": "Immm", "property": "relaxed structure and formation energy", "method": {"name": "r²SCAN", "program": "our DFT code", "known_error": "On alloys and other crystals with few anions or none in our tests, it missed measured formation enthalpies by 0.05 eV per atom and volumes by 1.5% on average. Its competing phases and elements may have used any of our builds. Put on one zero, their energies agreed within 0.13 meV per atom in nine of ten, but about one magnetic run in fifty ended in another state."}, "notes": ["A learned potential took the relaxation's first steps, and DFT finished it. No distortion of lower symmetry was looked for, except any that an order of spins or orbitals brings, so the crystal may be unstable against one.", "The values with spin–orbit coupling rest on a further run, with no atom moved. All the others leave it out. In our tests on six compounds, our DFT code and VASP differed by 0.01 eV per atom on average in the coupling's effect on the formation energy.", "The hull is built from a list of measured and predicted phases of these elements, in the same method. Most of those were relaxed by a learned potential and then loosely by DFT, which in a few left the potential's cell as it was.", "In our tests the cohesive energies of 22 transition metals missed by 0.4 eV per atom on average, and a compound carries its elements' errors in proportion.", "The states at the Fermi level are averaged over about 0.1 eV.", "A label such as Mg1 counts that element's sites, in the structure's order.", "The formation energy is relative to hcp Mg, fcc Rh and fcc Ir.", "Our list of phases has no other structure of this formula, so none was compared."], "structure": {"cell": {"a": 4.354, "b": 7.193, "c": 12.293}, "sites": [["Mg", "4g", 0, 0.3116, 0], ["Mg", "4i", 0, 0, 0.1452], ["Mg", "8l", 0, 0.2169, 0.3434], ["Rh", "2b", 0, 0.5, 0.5], ["Ir", "4j", 0.5, 0, 0.3042]], "relaxed_in": "r²SCAN", "before_relaxation": {"source": "a calculated one from the Alexandria database", "space_group": "Immm", "cell": {"a": 4.393, "b": 7.2, "c": 12.459}, "sites": [["Mg", "4g", 0, 0.3098, 0], ["Mg", "4i", 0, 0, 0.1469], ["Mg", "8l", 0, 0.2179, 0.344], ["Rh", "2b", 0, 0.5, 0.5], ["Ir", "4j", 0.5, 0, 0.3061]]}}, "values": {"formation_energy_eV_per_atom": -0.332, "energy_above_hull_meV_per_atom": 40, "cohesive_energy_eV_per_atom": 3.37, "band_gap_eV": 0.0, "states_at_fermi_level_per_eV_per_atom": 0.38, "unenhanced_sommerfeld_coefficient_mJ_per_K2_per_mol_of_atoms": 0.9, "density_g_per_cm3": 5.88, "volume_Å3_per_atom": 17.5, "magnetic_order": "none", "formation_energy_with_spin_orbit_eV_per_atom": -0.318, "band_gap_with_spin_orbit_eV": 0.0, "states_at_fermi_level_with_spin_orbit_per_eV_per_atom": 0.39, "dimensions_of_bonding": 3, "is_polar": false, "nearest_neighbours_Å": {"Mg–Mg": 2.71, "Mg–Ir": 2.72, "Mg–Rh": 2.8}, "neighbours": {"Mg1": "7 Mg (1 at 2.71, 2 at 2.87 and 4 at 2.91 Å), 2 Ir at 2.76 Å and 2 Rh at 3.12 Å", "Mg2": "2 Rh at 2.81 Å, 8 Mg (2 at 2.87, 2 at 2.89 and 4 at 2.98 Å) and 2 Ir at 2.93 Å [cuboctahedron]", "Mg3": "3 Ir (2 at 2.72 and 1 at 2.73 Å), 1 Rh at 2.80 Å and 8 Mg at 2.89 to 3.20 Å", "Rh": "12 Mg (4 at 2.80, 4 at 2.81 and 4 at 3.12 Å) [cuboctahedron]", "Ir": "10 Mg at 2.72 to 2.93 Å"}, "shortest_distances_of_other_pairs_Å": {"Rh–Ir": 3.74}, "lowest_mixture_of_other_formulas": [{"formula": "Mg3Ir", "space_group": "P6_3cm", "share_of_atoms": 0.727, "formation_energy_eV_per_atom": -0.35, "structure_is_from": "the Materials Project"}, {"formula": "Mg2Rh", "space_group": "I4/mmm", "share_of_atoms": 0.273, "formation_energy_eV_per_atom": -0.429, "structure_is_from": "the Materials Project"}], "energy_above_that_mixture_meV_per_atom": 40}, "notes_on_the_results": {"notes": ["No lower state came from starting with parallel or opposed spins."]}, "run_times": {"relaxation_and_ground_state": ["The learned potential PET-MAD, first guess at the structure, which DFT may not use (11 atoms): 10 s on 4 vCPUs (AMD EPYC).", "Our DFT code, r²SCAN single point, 7 runs (11 atoms): from 8 s (192 k-points, light settings) to 29 s (192 k-points, spin-polarised, light settings) on 4 vCPUs (AMD EPYC), summing to 2.0 min.", "Our DFT code, r²SCAN single point, 4 runs (22 atoms, spin-polarised, light settings): from 14 s (96 k-points) to 19 s (120 k-points) on 16 vCPUs (AMD EPYC), summing to 64 s.", "Our DFT code, r²SCAN relaxation, 2 runs (11 atoms, 6 steps): 9 s (225 k-points) and 15 s (480 k-points) on 16 vCPUs (AMD EPYC).", "Our DFT code, r²SCAN single point with band energies (11 atoms, 240 k-points, bands at 193 k-points): 14 s on 16 vCPUs (AMD EPYC).", "Our DFT code, r²SCAN single point with density of states (11 atoms, 135 k-points, 1,080-point k-mesh for the density of states): 11 s on 16 vCPUs (AMD EPYC).", "Our DFT code, r²SCAN+SOC single point with density of states (11 atoms, 135 k-points, 1,080-point k-mesh for the density of states): 24 s on 16 vCPUs (AMD EPYC).", "Together these used 45 vCPU-minutes."]}}